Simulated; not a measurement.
{"material": "amorphous Ta₇₈Bi₂₂ oxide", "family": "optical oxide films and glasses", "design": {"base": "Ta", "second": "Bi", "second_percent": 22, "third": null, "third_percent": 0, "fourth": null, "fourth_percent": 0}, "nominal_atomic_percent": {"Bi": 6.71, "O": 69.51, "Ta": 23.78}, "method": "The learned potential PET-MAD-S 1.6 cooled 6 melts of about 98 atoms (starting temperature 4200 to 4400 K) at 92 to 96 K/ps, with its pressure corrected to DFT's, to 45% of their starting temperature, and then to 300 K in a few ps. r²SCAN+rVV10 then relaxed each glass's atoms and volume at 0 K. Springs kept the hot anions from pairing. So fast a quench leaves more disorder than a real glass has, and the composition may really crystallise or unmix. VASP then calculated the cells in r²SCAN+rVV10 at one k-point, without spin. A cell counts as relaxed if no force is over 0.15 eV/Å. A learned potential proposes how the ions follow a strain or a field, and directions in which it slides are pinned. That can leave one cell's modulus a fifth too high. The moduli are Voigt's averages, an upper bound. Neighbours are counted within 1.32 times the cation's usual distance to its three nearest anions, and their means are over the cations. The mean bond length averages each kind of bond's median. The formation energy is from the elements' crystals and molecules, whose runs had their own cutoff and k-meshes, with no correction. The electrons' responses are plain r²SCAN's. ε∞ and the Born charges are from our DFT code, by perturbation theory on a 3×3×3 mesh, and the ions' part of κ from its r²SCAN+rVV10 forces at one k-point. For the charges and the ions' part, our DFT code first relaxed each cell's atoms and volume again, in r²SCAN+rVV10. ε∞, the other values and any relaxed structure shown are of the cells as VASP had relaxed them. The spectrum is VASP's, of independent electrons on a 2×2×2 mesh, with the empty bands raised by HSE06's shift. Tauc's line is fitted where α is 30,000 to 200,000 per cm, and no gap is given where it ends well below the cells' lowest transitions. The index is at 633 nm, from our DFT code's ε∞, with that spectrum's dispersion.", "check_against_measurements": {"summary": "Against measurements on dense films and bulk glasses of oxides and oxynitrides, this method's mean error, and its root-mean-square error in a change, were: density 1% low and 5% (45 cases); Young's modulus 18% low and 21% (29 cases); index 1% high and 3% (34 cases); dielectric constant κ 3% low and 37% (76 cases); Tauc gap 13% low and 23% (31 cases, and 1 with no value). Over amorphous materials of all sorts, they were 1% high and 2% for 50 bond lengths, and 1% high and 13% for 53 coordination numbers. No formation energy or thermal conductivity was compared. Those cases had ε∞, the Born charges and the forces from VASP, so the index and κ with our DFT code's haven't been compared with measurements.", "properties": {"density": {"bar": "met", "least_change_taken_as_resolved": "12%"}, "Young's modulus": {"bar": "missed, with an error in a change of 21% (23% among films), against a bar of 11% and 64% for predicting no change", "least_change_taken_as_resolved": "26%"}, "refractive index": {"bar": "missed, with an error in a change of 4.1% among films, against a bar of 3.5% and 19% for predicting no change", "least_change_taken_as_resolved": "7%"}, "dielectric constant κ": {"bar": "missed, with an error in a change of 37% (45% among films), against a bar of 15% and 90% for predicting no change", "least_change_taken_as_resolved": "57%"}, "Tauc gap": {"bar": "missed, with an error in a change of 23%, against a bar of 9% and 39% for predicting no change", "least_change_taken_as_resolved": "26%"}, "mean bond length": {"bar": "missed, with an error in a change of 2.7% among films, against a bar of 2% and 22% for predicting no change", "least_change_taken_as_resolved": "4%"}, "mean coordination number": {"bar": "missed, with an error in a change of 13% (15% among films), against a bar of 10% and 69% for predicting no change", "least_change_taken_as_resolved": "17%"}}}, "density_g_per_cm3": {"mean": 7.891, "standard_error": 0.07, "cells": 6}, "youngs_modulus_gpa": {"mean": 82.44, "standard_error": 2.922, "cells": 5}, "refractive_index": {"mean": 2.173, "standard_error": 0.014, "cells": 4}, "static_dielectric_constant": {"mean": 23.698, "standard_error": 1.114, "cells": 4}, "tauc_gap_ev": {"mean": 4.339, "standard_error": 0.057, "cells": 4}, "mean_coordination": {"mean": 5.667, "standard_error": 0.06, "cells": 6}, "mean_bond_length_angstrom": {"mean": 2.038, "standard_error": 0.009, "cells": 6}, "formation_energy_ev_per_atom": {"mean": -2.753, "standard_error": 0.007, "cells": 6}, "reuss_lower_bound_on_youngs_modulus_gpa": 72.005, "neighbours": {"Bi": {"O": {"number": 5.525, "median_distance_angstrom": 2.316}}, "O": {"Bi": {"number": 0.539, "median_distance_angstrom": 2.316}, "Ta": {"number": 1.949, "median_distance_angstrom": 1.961}}, "Ta": {"O": {"number": 5.707, "median_distance_angstrom": 1.961}}}, "spectrum": {"note": "Near and below the gap it includes the defect states that so fast a quench leaves.", "photon_energy_ev": [3.3, 3.8, 4.3, 4.8, 5.3, 5.8, 6.3, 6.8, 7.3], "epsilon_2": [0.0, 0.0, 0.016, 0.489, 1.977, 4.199, 5.887, 6.393, 6.009]}, "notes_on_the_results": {"remarks": ["Cell 6 gave no elastic constants. They came out unstable, which this method's noise can cause.", "HSE06's highest filled and lowest empty levels at Γ, which may be a defect's, lie 4.46, 4.27, 4.38, 4.39 eV apart in the cells. It puts the six levels on each side of the gap 0.95 eV further apart, on average, than r²SCAN does.", "Tauc's line is fitted to the cells' mean r²SCAN spectrum of independent electrons, raised by that much, where α is 30,000 to 200,000 cm⁻¹. α first reaches 10,000 cm⁻¹ at 4.50 eV and 100,000 cm⁻¹ at 5.10 eV.", "The cells' own indices are 2.147, 2.185, 2.206, 2.154, and those cells' mean density is 7.862 g/cm³."]}, "run_times": ["r²SCAN response to a field in our DFT code, 8 runs (98 to 99 atoms): 42 to 51 s each on one H100.", "r²SCAN+rVV10 relaxation in our DFT code, 4 runs (98 to 99 atoms): 74 to 156 s each on 8 vCPUs (AMD EPYC, Intel Xeon).", "r²SCAN+rVV10 force constants in our DFT code, along moves proposed by the learned potential PET-MAD-S 1.6, 4 runs (98 to 99 atoms): 173 to 258 s each on 8 vCPUs (AMD EPYC, Intel Xeon)."]}